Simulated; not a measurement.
{"material": "amorphous SiO₂/largely crystalline HfO₂ with an oxide layer of 50% In and 50% U", "family": "dipole layers between amorphous silica and largely crystalline hafnia", "design": {"dopant": "U", "codopant": "In", "share": 50}, "added_cations_1e14_per_cm2": {"In": 3.63, "U": 3.63}, "method": "Learned potentials made this structure. NEP89 quenched the two films, and PET-MAD relaxed them, and then, with every mass set to 25 u, melted the middle of the stack at 5000 K, held it at 3200 K for 4.5 ps, cooled it to 1400 K in 9 ps and then to 100 K, and relaxed it. r²SCAN at 500 eV (PAW, Γ point, dipole correction) then relaxed it for up to 12 steps, towards 0.12 eV/Å. Atoms tagged 0 stayed where the potentials put them, and those tagged 2 moved as one body. The undoped stacks' and crystalline oxides' values were calculated beforehand in the DFT code, with the same PAW files. A threshold shift is the vacuum step of a blank, which is the same stack with a layer of HfO₂, less this stack's.", "check_against_measurements": "This method missed its check: for six elements, differences between mean shifts were 0.32 V off, where 0.25 was allowed and predicting no change gives 0.44. That supports a large change's direction, and not its size. The other quantities are unchecked. No measured shift was compared for In. No measured shift was compared for U.", "limits": "There is no silicon channel, gate metal or fixed charge, and the layer was put at the interface by hand. The potentials have no explicit long-range electrostatics. PET-MAD's energies favour large dipoles more than r²SCAN's do, so it probably exaggerates differences between layers. The slab's free faces can set its gap. The melt's height is fixed by an assumed volume for each oxide, which the added thickness mostly repeats.", "note": "This is one small glass. Its step scatters from glass to glass by 0.6 to 1.2 V, depending on the layer, so only the mean of many is a prediction. A state's shares are as the DFT code divides it among the atoms, and another division would give other shares.", "zero_of_the_shifts": "The blank only adds HfO₂ to HfO₂, which should shift nothing, yet its vacuum step lies 0.26 ± 0.05 V from that of the stack with no layer, for an unknown cause. So the zero of these shifts is unsure by about that much, and those from the blank were mostly more negative than the measured ones. This layer's mean shift is negative from the blank and positive from the stack with no layer, so the calculation doesn't show which way it moves a threshold.", "threshold_shift_of_all_cells_V": {"mean": -0.14, "standard_error": 0.062, "cells": 125, "mean_from_the_stack_with_no_layer": 0.115}, "r2SCAN": {"vacuum_step_hafnia_less_silica_eV": 0.337, "slab_gap_eV": 0.57, "highest_filled_state_shares": {"O": 0.95, "Si": 0.0, "Hf": 0.05, "U": 0.0, "In": 0.0}, "lowest_empty_state_shares": {"O": 0.09, "Si": 0.0, "Hf": 0.0, "U": 0.91, "In": 0.0}, "threshold_shift_V": -1.392, "largest_force_left_eV_per_angstrom": 0.103, "dopants": {"In": {"effective_coordination_number": 4.72, "oxygen_bond_angstrom": 2.105, "share_of_its_oxygens_on_Si": 0.06, "share_of_its_oxygens_on_Hf": 0.72}, "U": {"effective_coordination_number": 3.9, "oxygen_bond_angstrom": 1.961, "share_of_its_oxygens_on_Si": 0.0, "share_of_its_oxygens_on_Hf": 0.59}}, "Si_O_Si_bridges": 47, "oxygens_on_one_Si": 2, "O_O_bonds": 0}, "structure_from_the_learned_potentials": {"cell_angstrom": [10.5, 10.5, 30.0], "elements": "O Si O O O Si Si Si Si O O Si O O Si O O Si O O O Si O O O O O Si Si Si O O O O O Si O Si O Si O O O Si Si O O O Si Si O O Si O Si O O O O O O Si O O Si O O O O O O Si Hf O O Hf O Hf O Hf O O Hf O Hf O O O O O Hf Hf Hf O O Hf O O O Hf O Hf O Hf O O O O Hf Hf Hf Hf O Hf O O O Hf O O O O O Hf O Hf O O O O Hf O O O O Hf O O O O O Hf O O O U O O U O O O O In U O In O O In O O O O O In O O O U", "tags": "00010110100001111010110111100011010001011100000110011110100001100101011122221121112222111111222122112222111122111222211221212211111221112122221111111111111111111111111111", "positions_angstrom": [[9.705, 2.914, 5.335], [5.353, 4.503, 6.746], [2.316, 9.972, 5.86], [6.168, 3.6, 10.613], [0.91, 6.389, 7.676], [9.21, 6.294, 11.888], [2.39, 9.979, 11.764], [0.956, 6.766, 6.076], [5.352, 10.484, 11.699], [6.154, 0.969, 7.941], [7.594, 1.298, 5.773], [10.492, 2.656, 8.485], [0.578, 3.699, 7.39], [7.234, 8.422, 10.512], [4.879, 2.7, 10.946], [1.52, 7.266, 10.073], [2.306, 10.049, 10.14], [9.18, 1.547, 6.112], [2.002, 8.522, 12.344], [6.654, 5.392, 6.366], [1.081, 3.782, 11.739], [1.584, 7.121, 11.692], [1.204, 1.643, 8.863], [0.951, 0.355, 14.978], [5.56, 7.624, 12.738], [9.736, 10.339, 17.365], [3.531, 7.544, 15.864], [7.882, 5.614, 7.372], [3.874, 9.891, 6.396], [2.011, 6.292, 8.861], [6.953, 3.136, 14.167], [6.398, 6.166, 10.037], [5.508, 2.968, 6.229], [2.622, 5.908, 11.996], [10.183, 0.298, 5.762], [0.75, 9.684, 6.325], [4.953, 0.424, 5.694], [7.673, 7.133, 9.65], [9.308, 1.839, 7.71], [2.414, 4.503, 11.202], [10.246, 0.028, 10.344], [3.681, 3.562, 11.549], [0.666, 5.363, 5.253], [6.073, 1.426, 6.376], [3.725, 6.947, 6.559], [9.153, 5.271, 6.527], [5.13, 4.514, 8.367], [2.273, 4.85, 9.602], [10.024, 3.48, 11.395], [10.303, 4.247, 6.069], [4.221, 5.457, 6.101], [9.905, 3.38, 9.786], [1.01, 0.076, 9.294], [8.119, 7.252, 12.643], [6.322, 4.677, 9.444], [3.804, 10.355, 7.96], [9.62, 2.045, 12.03], [2.442, 7.147, 5.623], [4.506, 8.368, 6.322], [0.769, 9.697, 7.958], [0.193, 8.203, 5.859], [6.916, 8.22, 12.117], [5.912, 1.774, 16.25], [7.91, 7.113, 8.023], [4.909, 0.551, 8.91], [0.173, 6.742, 12.36], [7.689, 4.542, 8.593], [4.339, 1.887, 9.659], [3.37, 6.848, 8.155], [5.398, 10.136, 10.134], [9.062, 6.614, 10.292], [10.264, 0.546, 11.916], [0.978, 6.409, 24.308], [0.97, 2.407, 22.74], [0.978, 4.932, 22.924], [4.476, 1.155, 24.321], [9.529, 10.055, 12.92], [4.473, 7.418, 20.662], [2.727, 5.259, 24.74], [0.961, 7.465, 20.474], [6.229, 1.066, 20.906], [8.412, 0.999, 15.249], [6.225, 3.818, 23.214], [6.228, 0.007, 24.747], [0.974, 1.152, 24.32], [7.974, 10.186, 22.926], [3.017, 1.012, 20.973], [2.642, 8.784, 21.072], [2.838, 9.908, 17.36], [9.134, 3.698, 16.708], [7.612, 7.935, 17.271], [2.811, 10.184, 19.542], [7.976, 6.408, 24.311], [4.472, 7.656, 22.733], [0.976, 10.187, 22.919], [7.988, 2.428, 20.538], [2.724, 2.449, 24.695], [7.971, 2.409, 22.735], [1.171, 0.957, 19.296], [2.127, 8.01, 17.119], [6.228, 7.698, 24.688], [7.975, 1.157, 24.319], [4.477, 10.183, 22.932], [2.726, 3.817, 23.219], [7.541, 1.039, 18.849], [9.388, 0.761, 20.996], [4.561, 0.871, 18.89], [6.472, 4.574, 17.007], [6.226, 9.07, 23.216], [9.725, 9.073, 23.205], [6.201, 10.09, 19.507], [2.809, 4.96, 19.41], [8.118, 8.97, 19.152], [4.476, 6.403, 24.316], [2.72, 7.701, 24.686], [9.718, 2.453, 24.697], [7.972, 7.658, 22.726], [9.666, 4.696, 18.572], [6.201, 6.222, 20.986], [9.727, 5.264, 24.738], [4.475, 4.932, 22.925], [9.669, 3.574, 21.122], [9.726, 7.704, 24.676], [6.049, 4.972, 19.352], [4.472, 2.405, 22.735], [2.724, 9.069, 23.211], [6.28, 9.447, 17.406], [7.868, 4.073, 19.209], [2.776, 3.632, 21.048], [4.411, 6.196, 19.018], [7.976, 7.412, 20.582], [9.727, 0.009, 24.736], [6.226, 5.257, 24.739], [9.781, 8.644, 21.058], [1.054, 4.051, 18.922], [4.534, 2.231, 20.59], [2.721, 0.007, 24.739], [4.434, 3.669, 19.079], [7.975, 4.936, 22.923], [0.978, 7.658, 22.722], [6.223, 2.45, 24.69], [9.724, 3.82, 23.22], [6.21, 3.593, 21.022], [6.592, 6.978, 15.793], [1.047, 8.939, 19.036], [9.815, 10.483, 19.313], [3.9, 10.168, 12.298], [6.668, 9.877, 12.452], [7.739, 5.017, 15.723], [5.383, 10.126, 14.811], [2.649, 6.282, 20.918], [6.318, 8.765, 21.075], [1.375, 0.619, 12.281], [4.661, 0.151, 16.858], [6.543, 1.314, 14.417], [7.048, 6.769, 18.791], [5.087, 7.924, 14.701], [5.494, 1.603, 12.024], [9.071, 4.666, 11.95], [0.956, 2.577, 20.575], [9.706, 6.294, 19.985], [8.526, 8.718, 15.456], [1.723, 6.567, 18.508], [0.65, 8.177, 15.899], [9.574, 2.277, 18.935], [8.432, 1.841, 17.178], [4.47, 8.905, 19.334], [8.939, 6.189, 17.199], [8.933, 5.439, 14.465], [10.046, 9.761, 15.091]]}, "structure_after_r2SCAN": {"cell_angstrom": [10.5, 10.5, 30.0], "elements": "O Si O O O Si Si Si Si O O Si O O Si O O Si O O O Si O O O O O Si Si Si O O O O O Si O Si O Si O O O Si Si O O O Si Si O O Si O Si O O O O O O Si O O Si O O O O O O Si Hf O O Hf O Hf O Hf O O Hf O Hf O O O O O Hf Hf Hf O O Hf O O O Hf O Hf O Hf O O O O Hf Hf Hf Hf O Hf O O O Hf O O O O O Hf O Hf O O O O Hf O O O O Hf O O O O O Hf O O O U O O U O O O O In U O In O O In O O O O O In O O O U", "tags": "00010110100001111010110111100011010001011100000110011110100001100101011122221121112222111111222122112222111122111222211221212211111221112122221111111111111111111111111111", "positions_angstrom": [[9.705, 2.914, 5.335], [5.353, 4.503, 6.746], [2.316, 9.972, 5.86], [6.185, 3.587, 10.605], [0.91, 6.389, 7.676], [9.247, 6.278, 11.901], [2.439, 9.976, 11.769], [0.956, 6.766, 6.076], [5.395, 10.486, 11.688], [6.154, 0.969, 7.941], [7.594, 1.298, 5.773], [10.492, 2.656, 8.485], [0.578, 3.699, 7.39], [7.266, 8.404, 10.516], [4.9, 2.689, 10.949], [1.532, 7.274, 10.063], [2.338, 10.067, 10.144], [9.18, 1.547, 6.112], [2.041, 8.518, 12.33], [6.654, 5.392, 6.366], [1.109, 3.789, 11.724], [1.622, 7.12, 11.68], [1.204, 1.643, 8.863], [0.969, 0.501, 15.053], [5.659, 7.616, 12.81], [10.078, 10.331, 17.457], [3.802, 7.494, 15.974], [7.882, 5.614, 7.372], [3.874, 9.891, 6.396], [2.011, 6.292, 8.861], [7.201, 2.983, 14.307], [6.402, 6.16, 10.037], [5.508, 2.968, 6.229], [2.671, 5.913, 11.968], [10.183, 0.298, 5.762], [0.75, 9.684, 6.325], [4.953, 0.424, 5.694], [7.691, 7.115, 9.656], [9.308, 1.839, 7.71], [2.44, 4.506, 11.189], [10.29, 0.006, 10.404], [3.704, 3.565, 11.533], [0.666, 5.363, 5.253], [6.073, 1.426, 6.376], [3.725, 6.947, 6.559], [9.153, 5.271, 6.527], [5.13, 4.514, 8.367], [2.276, 4.848, 9.589], [10.053, 3.472, 11.403], [10.303, 4.247, 6.069], [4.221, 5.457, 6.101], [9.911, 3.376, 9.79], [1.019, 0.072, 9.312], [8.195, 7.27, 12.652], [6.323, 4.672, 9.445], [3.804, 10.355, 7.96], [9.677, 2.04, 12.047], [2.442, 7.147, 5.623], [4.506, 8.368, 6.322], [0.769, 9.697, 7.958], [0.193, 8.203, 5.859], [6.98, 8.225, 12.129], [5.402, 1.777, 15.894], [7.91, 7.113, 8.023], [4.909, 0.551, 8.91], [0.22, 6.716, 12.34], [7.689, 4.542, 8.593], [4.347, 1.884, 9.66], [3.37, 6.848, 8.155], [5.411, 10.13, 10.123], [9.071, 6.573, 10.297], [10.313, 0.536, 11.984], [1.31, 6.331, 24.463], [1.302, 2.329, 22.895], [1.31, 4.854, 23.079], [4.808, 1.077, 24.475], [9.577, 10.105, 13.049], [4.815, 7.336, 20.82], [3.06, 5.18, 24.895], [1.304, 7.351, 20.645], [6.561, 0.994, 21.042], [8.396, 0.906, 15.547], [6.558, 3.74, 23.369], [6.56, -0.071, 24.902], [1.306, 1.074, 24.475], [8.306, 10.108, 23.081], [3.397, 0.901, 21.124], [2.944, 8.687, 21.197], [3.108, 9.822, 17.534], [9.566, 3.66, 16.823], [7.868, 7.848, 17.412], [3.15, 10.094, 19.716], [8.308, 6.33, 24.466], [4.805, 7.578, 22.888], [1.308, 10.109, 23.074], [8.332, 2.368, 20.692], [3.057, 2.371, 24.849], [8.303, 2.33, 22.889], [1.446, 0.804, 19.59], [2.397, 7.947, 17.231], [6.561, 7.62, 24.843], [8.307, 1.079, 24.473], [4.809, 10.105, 23.086], [3.058, 3.739, 23.373], [7.909, 0.991, 18.966], [9.643, 0.692, 21.13], [4.893, 0.806, 19.017], [6.855, 4.354, 17.152], [6.558, 8.992, 23.371], [10.057, 8.995, 23.359], [6.543, 10.052, 19.648], [3.155, 4.879, 19.547], [8.443, 8.886, 19.26], [4.809, 6.325, 24.47], [3.052, 7.623, 24.84], [10.05, 2.375, 24.851], [8.304, 7.58, 22.88], [10.009, 4.642, 18.738], [6.548, 6.138, 21.142], [10.059, 5.185, 24.893], [4.807, 4.854, 23.08], [9.985, 3.539, 21.286], [10.058, 7.626, 24.83], [6.388, 4.877, 19.495], [4.805, 2.326, 22.89], [3.057, 8.991, 23.365], [6.554, 9.405, 17.523], [8.218, 4.027, 19.359], [3.11, 3.537, 21.179], [4.756, 6.125, 19.182], [8.267, 7.324, 20.748], [10.059, -0.069, 24.891], [6.558, 5.179, 24.894], [10.121, 8.603, 21.19], [1.399, 4.005, 19.072], [4.868, 2.167, 20.752], [3.054, -0.072, 24.894], [4.774, 3.591, 19.218], [8.308, 4.858, 23.078], [1.31, 7.58, 22.877], [6.555, 2.371, 24.844], [10.056, 3.742, 23.374], [6.544, 3.522, 21.16], [6.854, 6.834, 15.958], [1.315, 8.833, 19.156], [10.163, 10.275, 19.524], [3.953, 10.153, 12.304], [6.722, 9.883, 12.409], [8.067, 4.898, 15.857], [5.837, 9.952, 14.897], [2.979, 6.184, 21.065], [6.675, 8.698, 21.205], [1.43, 0.605, 12.318], [4.908, 0.086, 17.013], [6.659, 1.217, 14.487], [7.347, 6.703, 18.938], [5.395, 7.768, 14.835], [5.518, 1.601, 12.024], [9.097, 4.652, 11.966], [1.255, 2.531, 20.734], [10.036, 6.248, 20.128], [8.792, 8.593, 15.592], [2.066, 6.51, 18.637], [0.96, 8.244, 15.964], [9.967, 2.287, 19.142], [8.993, 1.777, 17.376], [4.816, 8.841, 19.511], [9.209, 6.124, 17.316], [9.127, 5.432, 14.525], [10.211, 9.753, 15.236]]}, "run_times": ["melt and quench of 2 cells with the learned potential PET-MAD, 64 runs (170 atoms): 2,720 to 5,560 s each on 4 vCPUs (AMD EPYC, Intel Xeon).", "r²SCAN relaxation, 128 runs (170 atoms): 458 to 3,159 s each on 16 vCPUs (AMD EPYC, Intel Xeon).", "HSE06 single point, 4 runs (170 atoms): 828 to 1,350 s each on 16 vCPUs (AMD EPYC, Intel Xeon)."]}